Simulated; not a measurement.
{"formula": "KSi2P3", "space_group": "C2/c", "property": "point defect", "of": {"defect": "C on P's site", "site": ["P", "8f", 0.1487, 0.3197, 0.8162]}, "method": {"name": "HSE06 supercell at one k-point, with the atoms held where r²SCAN left them after a search in PBEsol, and corrected for its size", "program": "VASP 6.6.1, with our DFT code for the band gap and the permittivities, and pydefect 0.10.1 for the correction", "known_error": "Only two deep acceptors' levels were checked, which were 0.06 and 0.13 eV deeper than measured; it binds localised holes less deeply than our study in r²SCAN, by up to 2 eV in the widest gaps."}, "notes": ["Only the nearest neighbours are listed, so longer bonds may be left out.", "The remaining notes are on the crystal's structure and ground state.", "The gap in r²SCAN is typically 20 to 30% too narrow, by our tests."], "values": {"host_band_gap_eV": 1.68, "stable_charges": [0, -1], "further_charges_may_be_stable": true, "transition_levels": [{"charges": "0/-1", "above_valence_band_eV": 0.69, "below_conduction_band_eV": 0.99}]}, "structure": {"cell": {"a": 10.17, "b": 10.169, "c": 21.15, "beta": 96.91}, "sites": [["K", "8f", 0.0791, 0.1877, 0.0678], ["K", "8f", 0.1703, 0.4371, 0.432], ["Si", "4e", 0, 0.0605, 0.25], ["Si", "4e", 0, 0.5643, 0.25], ["Si", "8f", 0.0311, 0.1876, 0.874], ["Si", "8f", 0.2191, 0.4376, 0.6265], ["Si", "8f", 0.2481, 0.1876, 0.75], ["P", "8f", 0.0786, 0.3129, 0.5637], ["P", "8f", 0.1019, 0.4306, 0.185], ["P", "8f", 0.1155, 0.0554, 0.6838], ["P", "8f", 0.1345, 0.1942, 0.3151], ["P", "8f", 0.1487, 0.3197, 0.8162], ["P", "8f", 0.1719, 0.0624, 0.9364]], "relaxed_in": "r²SCAN", "starting_structure": "a measured one from the Crystallography Open Database"}, "ground_state": {"method": "r²SCAN", "program": "our DFT code", "energy_above_hull_meV_per_atom": 0, "magnetic_order": "none"}, "notes_on_the_results": {"notes": ["Charges from +1 to −1 were calculated, in a supercell of 96 atoms whose images lie 10.2 Å apart. There, at one mean-value k-point, away from Γ, VASP relaxed nine defect structures with PBEsol, and then, with r²SCAN, the best at each charge that the defect held. A relaxation stops, often at its first step in the second functional, once it is predicted to gain under 4 meV more in the first or 8 meV in the second, and that gain is counted. One that runs out of steps may have up to 50 meV left. The size correction (after Kumagai and Oba) uses a static permittivity of 8.9 to 11.3 by axis. Of three sites it is on the one that is lowest at a charge of −1, by 0.05 and 1.50 eV in PBEsol. Its other charges were started only there, and on another site its levels may differ. Of the six sites that P has, only three were calculated.", "VASP then ran HSE06 on three of the defect's structures and on the perfect cell, with the atoms held. Those are the states that were stable in r²SCAN or might become so, and the hybrid hasn't tested any other charge. The valence-band top is the perfect cell's highest level, moved by r²SCAN's step from its k-point to the true top, and the gap of 1.7 eV is HSE06's by our DFT code.", "As the Fermi level rises through the gap, the defect's charge goes from 0 to −1. (0/−1) lies 0.69 eV above the valence-band top and 0.99 eV below the conduction-band bottom. No positive state was found to be stable in the gap (but no starting structure put a second hole into the first one's distortion).", "Counting from the valence-band top, the study from r²SCAN's energies, in the same gap, has (0/−1) at 0.79 eV. That study's energy at a charge of 0 isn't plain r²SCAN's, whose self-interaction tends to spread a carrier. The trapped hole's energy is taken from its orbital, as calculated in the same structure without that carrier.", "At a charge of −1, it has 3 Si at 1.84 Å, where P had 3 Si at 2.26 Å, and lies 0.4 Å off the site. At a charge of 0, with one unpaired electron and 56% of the atoms' spin on one C, it has 3 Si at 1.88 Å, where P had 3 Si at 2.26 Å, and lies 0.5 Å off the site.", "With self-interaction taken out, the study in r²SCAN traps a hole 0.79 eV from the valence-band top, at a charge of 0. Methods can differ by half an eV or more on such a carrier, even on one structure."]}, "run_times": {"this_property": ["Our DFT code, r²SCAN single point (48 atoms, 15 k-points): 9 s on 16 vCPUs (AMD EPYC).", "Our DFT code, HSE06 single point with band energies (48 atoms, 9 k-points, bands at 1 k-point): 3.2 min on 32 vCPUs (Intel Xeon).", "Our DFT code, r²SCAN single point with band energies (48 atoms, 18 k-points, bands at 4 k-points): 28 s on 4 vCPUs (Intel Xeon 6975P-C).", "Our DFT code, r²SCAN DFPT Γ-point phonons, permittivity and Born charges with their ground state (48 atoms, 24 k-points, further k-points of its own for the field's response): 5.1 min on 16 vCPUs (AMD EPYC).", "pydefect, finite-size charge corrections, 18 runs: 2 to 4 s each on 4 vCPUs, summing to 46 s.", "Its runs, timed or not, include those on the perfect crystal, and the semilocal search for the defect's structures."]}}